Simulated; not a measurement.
{"formula": "Y4RuPt", "space_group": "C2/c", "property": "plasma frequency and Fermi velocity", "method": {"name": "r²SCAN", "program": "The DFT code and BoltzTraP2 26.3.1", "known_error": "In our tests on 28 metals, its plasma frequencies missed the measured ones by 13% in the median and were mostly too high, most of all in the magnets Fe and FeSn, at 1.7 and 2.6 times the measured."}, "notes": ["BoltzTraP2 interpolated the bands from 4008 irreducible k-points. The sums over the Fermi surface are at 300 K, without spin–orbit coupling. The plasma frequency is Drude's, unscreened. All electrons are taken to have one mean free path λ, which isn't calculated. Correlations that make electrons heavier are left out."], "values": {"plasma_frequency_eV": 2.06, "rms_fermi_velocity_1e5_m_per_s": 2.09, "resistivity_times_mean_free_path_1e-16_ohm_m2": 27.0, "lowest_plasma_frequency_eV": 1.59, "highest_plasma_frequency_eV": 2.53, "resistivity_times_mean_free_path_along_best_axis_1e-16_ohm_m2": 18.9, "resistivity_times_mean_free_path_along_worst_axis_1e-16_ohm_m2": 42.7}, "structure": {"cell": {"a": 9.01, "b": 13.028, "c": 6.386, "beta": 124.93}, "sites": [["Y", "8f", 0.1281, 0.1769, 0.1], ["Y", "8f", 0.2014, 0.4374, 0.2744], ["Ru", "4e", 0, 0.998, 0.25], ["Pt", "4e", 0, 0.6352, 0.25]], "relaxed_in": "r²SCAN", "starting_structure": "a calculated one from the Alexandria database"}, "ground_state": {"method": "r²SCAN", "program": "dft", "energy_above_hull_meV_per_atom": 21, "magnetic_order": "none"}, "notes_on_the_results": {"notes": ["The plasma frequency is 2.53 eV at 10° from the normal to the bc plane, 1.97 at 10° from c and 1.59 along b, with a root mean square of 2.06. On their own k-mesh, these sums have 0.95 states per eV and atom at the Fermi level.", "The resistivity times λ is 18.9 × 10⁻¹⁶ Ω m² at 7° from the normal to the bc plane, 28.9 at 7° from c and 42.7 along b, with a harmonic mean of 27.0."]}, "run_times": {"this_property": ["r²SCAN single point with band energies, 13 runs (12 atoms, 150 k-points): from 12 s (bands at 77 k-points) to 48 s (bands at 1,002 k-points) on 16 vCPUs (AMD EPYC), summing to 6.7 min.", "BoltzTraP2, band interpolation and Boltzmann transport, 4 runs (12 atoms): from 4 s (9 bands, 77 irreducible k-points) to 12 s (10 bands, 1,499 irreducible k-points) on 4 vCPUs, summing to 24 s.", "BoltzTraP2, band interpolation and Boltzmann transport (12 atoms, 10 bands, 4,008 irreducible k-points): 40 s on 32 vCPUs (AMD EPYC).", "Together these used 2.2 vCPU-hours."]}}